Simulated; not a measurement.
{"formula": "Ba3Sn2VO9", "space_group": "C2/m", "property": "Bader charges", "method": {"name": "r²SCAN+U (U = 1 eV on V), with Bader's analysis of the density", "program": "our DFT code", "known_error": "In our tests on over 100 crystals, our DFT code's and VASP's mean charges of an element differed by 0.01 e in the median, and by about 0.3 e at most, in perchlorates, where our DFT code's match a calculation with all the electrons."}, "notes": ["Sites are numbered by element in the order of the structure's list, and are given only where an element's atoms differ by 0.05 e or more.", "A Bader charge is not an oxidation state: in a salt it's usually smaller, and in an alloy it also counts how the atoms share the space.", "Our own script averages the atoms' charges, and gives any maximum of the density on a bond between two like atoms of a non-metal or metalloid to those atoms.", "The values leave out spin–orbit coupling.", "The remaining notes are on the crystal's structure and ground state.", "r²SCAN+U can choose the wrong magnetic order, or give one to a crystal that really has none.", "A U can give moments to a compound with one d electron that really has none, as it does the metal SrVO₃, and VO₂, whose ions really pair.", "With a U, an order of the d orbitals can distort a crystal far more than it really does."], "values": {"mean_charges_e": {"Ba": 1.58, "Sn": 2.57, "V": 2.22, "O": -1.34}, "charges_of_unlike_sites_e": {"O1": -1.39, "O2": -1.39, "O3": -1.28, "O4": -1.34}, "mean_basin_volumes_Å3": {"Ba": 21.0, "Sn": 9.6, "V": 7.0, "O": 12.6}}, "structure": {"cell": {"a": 9.933, "b": 5.789, "c": 7.057, "beta": 90.83}, "sites": [["Ba", "2a", 0, 0, 0], ["Ba", "4i", 0.3349, 0, 0.3358], ["Sn", "4i", 0.3329, 0, 0.8284], ["V", "2c", 0, 0, 0.5], ["O", "2b", 0, 0.5, 0], ["O", "4e", 0.25, 0.25, 0], ["O", "4i", 0.1541, 0, 0.6599], ["O", "8j", 0.0856, 0.2459, 0.3395]], "relaxed_in": "r²SCAN+U (U = 1 eV on V)", "starting_structure": "a calculated one from the Alexandria database"}, "ground_state": {"method": "r²SCAN+U", "program": "our DFT code", "energy_above_hull_meV_per_atom": 60, "magnetic_order": "antiferromagnetic"}, "notes_on_the_results": {"notes": ["The remaining notes are on the crystal's structure and ground state.", "The crystal's relaxation began in space group P-3m1 with 15 atoms in the primitive cell, and didn't keep that symmetry."]}, "run_times": {"this_property": ["Our DFT code, r²SCAN+U single point with Bader charges (30 atoms, 120 k-points, spin-polarised): 2.4 min on 16 vCPUs (AMD EPYC)."]}}